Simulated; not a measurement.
{"film": "amorphous In–Ga–Zn oxide (In:Ga:Zn = 1:4:1)", "defect": "one added H", "method": "Plane-wave PAW DFT in VASP 6.6.1, with the potentials In_d, Ga_d_GW, Zn, O and H, at 450 eV, in a periodic amorphous cell of about 72 metal atoms, made self-consistent at the one k-point (¼, ¼, ¼). Each run begins with a rough one in PBEsol, which in a charged cell gives a BRMIX warning, as it starts from neutral atoms. Every run is a single point at a structure that r²SCAN relaxed in our DFT code, in a cell that a learned potential had quenched. A defect's structure is a minimum from a search about one site. It needn't be the lowest there, nor its charge the stable one. The cell has one defect for about 100 O, and a uniform background cancels any charge. Its O are matched to the perfect film's by the least movement, which also names any vacant site, and a distance from the defect is from the nearest of that site and its H. r²SCAN and LAK are meta-GGAs, and HSE06 is a screened hybrid. A quadrupole coupling, as NMR sees it, is C_Q = eQV_zz/h, where V_zz is the largest principal value in size of the electric field gradient at the nucleus, with the atoms at rest and no spin. η is that tensor's asymmetry, from 0 to 1, and near 1 the sign of C_Q means little. Q is 2.85783 for ²H, −25.58 for ¹⁷O, 772 for ¹¹⁵In, 107 for ⁷¹Ga and 122 for ⁶⁷Zn, in mb (Pyykkö, Mol. Phys. 116, 1328, 2018), the last good to 8%. The cores are frozen, so their polarisation is left out. The atoms described are any H, any hydroxyl's O, the nearest metal to any H on metal and, where electrons are trapped, the nearby metal or pair of metals whose spheres gain most s electrons in r²SCAN. Beside an H, those must also match the metals that hold the electrons in our DFT code. If that leaves no O or no metal, the most changed one is added, which is that within 4 Å whose 1s level the defect moves most, up or down. In, Ga and Zn count as bonded to O within 2.65, 2.35 and 2.5 Å, and to H within 2.45, 2.2 and 2.25, and H to O within 1.3.", "film's_making": "The film is modelled by 8 cubic, periodic and stoichiometric cells of 174 atoms, with no surface and no hydrogen of their own. A learned potential cooled each from a melt, at 10 K/ps from 1,900 to 700 K, at no pressure. r²SCAN relaxed the cells to zero pressure, though a cube keeps a shear stress of about 1 GPa, and aged them: it put a vacancy (neutral, and +2) or a proton at each O, or a hydride beside each metal atom, relaxed, undid that and relaxed again, and kept any form that was over 0.04 eV lower with no O–O or metal–metal bond. A wider search can still find lower ones. A sputtered or ALD film isn't made so, and its structure may differ.", "known_errors": "Against PySCF's r²SCAN with all electrons in 11 small molecules, the gradients at In, Ga and Zn were on average 10 to 12% too small with the usual potentials, and 2 to 4% with semicore ones, which free the next s and p shells. With either they were about 4% too small at O, and 3% too large at H. In four cells of amorphous InGaZnO₄, semicore potentials raised In's by 10%, Ga's by 9% and Zn's by 4%. No value here is corrected for that. In five defects' cells with the usual potentials, a cutoff of 600 eV or four k-points moved an element's in r²SCAN by under 1% on average. No larger cell was tried, and no second code has repeated a film.", "lab_check": "Against seven measured couplings of Zn, Ga and O in crystalline oxides and hydroxides, r²SCAN's median miss was 20%, which misses our bar of 15%, LAK's 20% and HSE06's 18%. r²SCAN's were 20 to 26% too small at three Ga, 43% at the one Zn, and up to 17% too large at three O. With semicore potentials, which we tried afterwards, its median miss was 18%. We found none at In or H, or in a film.", "series": "Quadrupole couplings: added H atoms in amorphous In–Ga–Zn oxide (In:Ga:Zn = 1:4:1)", "cell": {"name": "cell 3, site 72", "atoms_with_no_defect": "In12 Ga48 Zn12 O102", "side_Å": 12.95, "film's_density_g/cm³": 5.53}, "charge": "+1", "hydrogen_is": "a hydroxyl", "atoms_within_4_Å_of_the_defect_or_described_below,_by_their_numbers_in_this_cell,_xyz_in_Å": "H 174: 0.00 0.00 0.00; O 133: 0.10 0.25 0.95; O 152: -0.44 -0.92 -1.62; Ga 13: -1.78 -0.35 1.59; Zn 71: 0.92 -2.11 -1.09; In 8: -0.23 2.40 1.05; O 121: 1.66 -2.08 0.62; In 7: 2.35 -0.28 1.52; O 98: -2.34 1.34 0.80; O 72: -1.22 -2.23 1.28; O 145: -0.40 2.76 -0.93; O 158: 3.04 1.07 -0.02; Zn 66: 0.65 -0.27 -3.28; Zn 67: -3.08 0.98 -0.95; O 154: 1.63 1.32 -2.64; O 110: 2.42 -1.17 -2.17; Ga 19: -1.84 -2.01 -2.15; Ga 47: 0.35 -2.88 2.02; Ga 43: 3.13 0.54 -1.79; O 114: -1.35 -0.27 3.38; O 172: 1.74 2.95 1.44; O 155: -3.43 -1.09 0.99; Ga 15: 0.97 2.94 -2.12; O 87: 1.45 -1.80 3.12; O 80: -3.12 -0.68 -2.33; O 109: 2.04 0.79 3.30", "nuclei": [{"nucleus": "²H of atom 174", "is": "a hydroxyl's H", "neighbours_(and_how_many_O_each_metal_has)": "nearest O at 0.989 and 1.92 Å; its O has Ga at 2.08 Å (5 O), In at 2.18 Å (5 O), In at 2.38 Å (6 O)", "C_Q_MHz": {"r²SCAN": 0.227, "LAK": 0.225, "HSE06": 0.227}, "η": {"r²SCAN": 0.04, "LAK": 0.04, "HSE06": 0.04}}, {"nucleus": "¹⁷O of atom 133", "is": "a hydroxyl's O", "neighbours_(and_how_many_O_each_metal_has)": "Ga at 2.08 Å (5 O), In at 2.18 Å (5 O), In at 2.38 Å (6 O); H at 0.989 Å", "from_the_defect_Å": 0.99, "in_the_perfect_film": "Ga at 1.91 Å (5 O), In at 2.06 Å (5 O), In at 2.16 Å (6 O)", "moved_from_there_Å": 0.32, "in_the_perfect_film_in_r²SCAN": {"C_Q_MHz": 4.69, "η": 0.45}, "C_Q_MHz": {"r²SCAN": -5.22, "LAK": -5.53, "HSE06": -5.17}, "η": {"r²SCAN": 0.42, "LAK": 0.4, "HSE06": 0.41}}, {"nucleus": "¹¹⁵In of atom 8", "is": "the most changed metal within 4 Å", "neighbours": "O at 2.01, 2.05, 2.09, 2.18 and 2.37 Å; nearest metal Ga at 3.20 Å", "from_the_defect_Å": 2.63, "in_the_perfect_film": "O at 2.03, 2.06, 2.08, 2.11 and 2.36 Å; nearest metal Ga at 3.05 Å", "moved_from_there_Å": 0.13, "in_the_perfect_film_in_r²SCAN": {"C_Q_MHz": 96, "η": 0.39}, "C_Q_MHz": {"r²SCAN": -200, "LAK": -199, "HSE06": -212}, "η": {"r²SCAN": 0.96, "LAK": 0.96, "HSE06": 0.99}}], "other_atoms_within_4_Å": {"columns": "the atom (and its neighbours), its distance from the defect in Å, C_Q in MHz in the perfect film in r²SCAN, the same here in r²SCAN, LAK and HSE06, and η here in r²SCAN", "rows": ["O 152 (GaZn2) 1.92 -3.27 -2.70 -2.63 -2.80 0.45", "Ga 13 (5 O) 2.42 10.8 17.8 18.0 18.4 0.62", "Zn 71 (4 O) 2.54 -34.1 25.1 25.6 25.7 0.76", "O 121 (In2GaZn) 2.73 -1.71 1.32 1.20 1.43 0.65", "In 7 (6 O) 2.81 -105 -160 -159 -169 0.99", "O 98 (In2GaZn) 2.81 4.07 3.82 3.66 3.90 0.49", "O 72 (Ga3) 2.84 5.28 5.60 5.28 5.77 0.39", "O 145 (InGa2) 2.94 5.28 4.94 4.50 5.19 0.38", "O 158 (InGa2) 3.22 6.34 6.49 6.10 6.72 0.13", "Zn 66 (5 O) 3.36 27.0 26.2 26.8 26.2 0.25", "Zn 67 (4 O) 3.37 29.9 30.1 30.7 30.4 0.40", "O 154 (Ga2Zn) 3.37 5.87 5.79 5.44 5.96 0.60", "O 110 (Ga2Zn2) 3.45 -4.33 4.39 4.16 4.54 0.95", "Ga 19 (4 O) 3.47 20.9 18.6 18.6 19.2 0.76", "Ga 47 (5 O) 3.53 -9.7 8.7 8.7 8.9 0.82", "Ga 43 (4 O) 3.64 17.0 17.1 17.1 17.8 0.56", "O 114 (Ga2Zn) 3.65 5.27 5.80 5.44 5.98 0.35", "O 172 (InGa2) 3.72 5.87 6.04 5.63 6.25 0.22", "O 155 (InGa2) 3.73 4.18 4.23 3.94 4.46 0.53", "Ga 15 (4 O) 3.75 -17.6 -16.9 -16.8 -17.6 0.91", "O 87 (InGaZn2) 3.88 4.64 4.21 4.08 4.21 0.33", "O 80 (Ga3Zn) 3.95 3.40 3.44 3.27 3.55 0.58", "O 109 (InGaZn) 3.96 5.46 5.56 5.28 5.73 0.31"]}, "run_times": ["r²SCAN ground state, with core levels and field gradients, in VASP, 2 runs (174 to 175 atoms): 458 to 761 s each on 16 vCPUs (AMD EPYC).", "LAK ground state, with core levels and field gradients, in VASP (175 atoms): 718 s on 16 vCPUs (AMD EPYC).", "HSE06 ground state, with core levels and field gradients, in VASP (175 atoms): 3,316 s on 16 vCPUs (AMD EPYC)."]}